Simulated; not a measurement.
{"material": "amorphous SiO₂/largely crystalline HfO₂ with an oxide layer of 75% Ag and 25% Sr", "family": "dipole layers between amorphous silica and largely crystalline hafnia", "design": {"dopant": "Ag", "codopant": "Sr", "share": 25}, "added_cations_1e14_per_cm2": {"Ag": 5.44, "Sr": 1.81}, "method": "Learned potentials made this structure. NEP89 quenched the two films, and PET-MAD relaxed them, and then, with every mass set to 25 u, melted the middle of the stack at 5000 K, held it at 3200 K for 4.5 ps, cooled it to 1400 K in 9 ps and then to 100 K, and relaxed it. r²SCAN at 500 eV (PAW, Γ point, dipole correction) then relaxed it for up to 12 steps, towards 0.12 eV/Å. Atoms tagged 0 stayed where the potentials put them, and those tagged 2 moved as one body. The undoped stacks' and crystalline oxides' values were calculated beforehand in the DFT code, with the same PAW files. A threshold shift is the vacuum step of a blank, which is the same stack with a layer of HfO₂, less this stack's.", "check_against_measurements": "This method missed its check: for six elements, differences between mean shifts were 0.32 V off, where 0.25 was allowed and predicting no change gives 0.44. That supports a large change's direction, and not its size. The other quantities are unchecked. No measured shift was compared for Ag. Measured with Sr alone, in other stacks: the most negative of five caps of unknown dose (Kirsch et al., Applied Physics Letters, 2008), whose shifts were 0.25 to 0.6 V in size (Sivasubramani et al., VLSI Symposium 2007).", "limits": "There is no silicon channel, gate metal or fixed charge, and the layer was put at the interface by hand. The potentials have no explicit long-range electrostatics. PET-MAD's energies favour large dipoles more than r²SCAN's do, so it probably exaggerates differences between layers. The slab's free faces can set its gap. The melt's height is fixed by an assumed volume for each oxide, which the added thickness mostly repeats.", "note": "This is one small glass. Its step scatters from glass to glass by 0.6 to 1.2 V, depending on the layer, so only the mean of many is a prediction. A state's shares are as the DFT code divides it among the atoms, and another division would give other shares.", "zero_of_the_shifts": "The blank only adds HfO₂ to HfO₂, which should shift nothing, yet its vacuum step lies 0.26 ± 0.05 V from that of the stack with no layer, for an unknown cause. So the zero of these shifts is unsure by about that much, and those from the blank were mostly more negative than the measured ones.", "threshold_shift_of_all_cells_V": {"mean": -1.051, "standard_error": 0.075, "cells": 123, "mean_from_the_stack_with_no_layer": -0.787}, "r2SCAN": {"vacuum_step_hafnia_less_silica_eV": -0.706, "slab_gap_eV": 2.545, "highest_filled_state_shares": {"O": 0.57, "Si": 0.0, "Hf": 0.03, "Ag": 0.4, "Sr": 0.0}, "lowest_empty_state_shares": {"O": 0.48, "Si": 0.06, "Hf": 0.05, "Ag": 0.39, "Sr": 0.02}, "threshold_shift_V": -1.155, "largest_force_left_eV_per_angstrom": 0.085, "dopants": {"Ag": {"effective_coordination_number": 3.52, "oxygen_bond_angstrom": 2.351, "share_of_its_oxygens_on_Si": 0.62, "share_of_its_oxygens_on_Hf": 0.5}, "Sr": {"effective_coordination_number": 5.08, "oxygen_bond_angstrom": 2.566, "share_of_its_oxygens_on_Si": 0.27, "share_of_its_oxygens_on_Hf": 1.0}}, "Si_O_Si_bridges": 42, "oxygens_on_one_Si": 12, "O_O_bonds": 0}, "structure_from_the_learned_potentials": {"cell_angstrom": [10.5, 10.5, 28.0], "elements": "O O O O Si O Si O O O O O Si O O Si Si Si O Si Si O O O Si O Si O O Si O O O Si O O O O O Si Si O O Si O O O O O Si Si O O O O O O Si Si O Si O O O Si Si O O Si O O Si O Hf Hf O O O O O O O O O O O O Hf O O Hf Hf O O O Hf Hf O O Hf O Hf Hf O Hf Hf Hf Hf O O Hf O Hf O O O O O O O O O O Hf O O O O Hf Hf Hf Hf O O O O Hf O Hf O O Hf O O Ag Ag O Ag O Ag Ag O Sr Ag Sr O O", "tags": "0100111100100001010001101111000100100000111011001000101111110001101011012121122222111221122212221112111211211122221211112111212221121222222121111111111111111", "positions_angstrom": [[7.958, 3.794, 7.371], [6.121, 8.64, 9.828], [5.118, 6.359, 5.071], [9.864, 5.05, 5.82], [3.06, 9.275, 9.348], [0.831, 2.917, 9.633], [3.92, 3.154, 12.841], [8.539, 10.112, 11.972], [9.252, 0.925, 7.522], [0.346, 1.408, 5.389], [1.359, 4.246, 15.501], [6.62, 9.999, 7.385], [1.799, 3.466, 8.333], [5.679, 4.941, 7.16], [5.818, 0.955, 5.212], [9.054, 8.513, 11.947], [1.825, 1.175, 6.067], [5.013, 8.243, 10.997], [1.164, 7.209, 6.278], [4.845, 2.131, 5.762], [5.746, 4.946, 5.527], [6.429, 3.562, 9.475], [6.934, 2.046, 11.659], [1.703, 10.051, 6.072], [0.425, 1.615, 10.644], [4.634, 9.389, 12.03], [6.752, 6.327, 12.323], [7.048, 4.771, 11.842], [5.318, 7.782, 7.4], [0.31, 5.913, 6.852], [3.46, 8.271, 5.726], [4.724, 3.555, 11.453], [8.858, 8.914, 8.551], [5.643, 9.071, 8.334], [3.653, 7.904, 10.062], [2.117, 8.838, 8.151], [7.311, 4.863, 5.062], [4.976, 3.59, 5.011], [1.847, 2.175, 7.355], [2.095, 8.552, 6.552], [9.089, 7.397, 9.182], [1.256, 7.837, 15.282], [7.884, 0.609, 9.681], [9.296, 1.217, 5.893], [7.759, 7.566, 12.145], [3.261, 3.78, 8.876], [4.357, 10.012, 8.652], [9.771, 6.56, 7.877], [8.004, 6.35, 9.648], [6.4, 3.652, 7.844], [5.002, 7.804, 5.8], [8.697, 2.614, 5.317], [9.91, 8.216, 13.323], [8.28, 0.032, 5.343], [10.494, 0.329, 9.686], [9.442, 2.092, 11.241], [3.897, 1.56, 12.937], [9.138, 10.49, 8.825], [8.178, 1.048, 11.208], [1.0, 6.05, 13.467], [6.719, 10.214, 5.748], [3.318, 1.574, 5.489], [5.481, 2.404, 7.273], [1.428, 9.624, 17.365], [0.951, 7.682, 13.7], [8.514, 4.124, 5.874], [2.611, 10.322, 10.42], [6.064, 8.851, 5.123], [6.323, 3.489, 11.112], [5.37, 6.778, 11.591], [1.253, 4.799, 7.584], [2.033, 5.003, 14.204], [6.295, 2.495, 21.166], [9.347, 9.476, 18.667], [7.759, 2.492, 22.558], [10.061, 5.988, 17.182], [2.026, 2.84, 18.208], [1.041, 5.995, 21.169], [1.042, 9.5, 21.165], [1.044, 2.498, 21.175], [9.017, 9.508, 20.968], [3.806, 7.749, 22.925], [5.098, 0.641, 19.339], [9.959, 2.724, 17.081], [3.105, 7.709, 17.411], [6.612, 4.241, 22.988], [3.769, 9.509, 20.969], [3.869, 2.234, 18.624], [3.368, 5.808, 14.624], [3.804, 4.247, 22.935], [5.182, 7.743, 21.459], [7.764, 5.992, 22.557], [3.08, 10.266, 14.668], [1.367, 7.748, 22.978], [9.02, 2.496, 20.976], [5.176, 0.745, 21.458], [5.244, 5.296, 15.052], [1.887, 8.589, 12.781], [5.411, 9.482, 16.81], [10.426, 0.748, 21.46], [4.719, 4.247, 19.24], [3.927, 6.241, 18.647], [6.18, 9.494, 18.644], [6.617, 7.743, 22.984], [8.903, 6.307, 18.908], [2.822, 10.346, 12.508], [7.764, 9.497, 22.554], [6.232, 4.1, 17.704], [10.276, 0.725, 19.316], [1.956, 5.779, 18.268], [2.514, 5.995, 22.554], [6.291, 9.494, 21.169], [2.512, 2.496, 22.563], [9.052, 4.247, 22.932], [7.242, 5.544, 18.548], [1.36, 0.745, 22.987], [6.525, 6.345, 13.943], [9.609, 8.654, 16.886], [4.97, 5.755, 16.998], [7.807, 0.182, 18.348], [9.051, 0.745, 22.933], [10.492, 7.763, 19.281], [6.817, 4.156, 15.771], [0.988, 7.603, 17.246], [6.609, 0.745, 22.984], [3.408, 0.779, 17.205], [3.802, 0.748, 22.931], [1.363, 4.249, 22.99], [10.429, 7.748, 21.456], [9.077, 2.326, 18.828], [3.405, 9.453, 16.445], [10.428, 4.245, 21.464], [7.814, 8.116, 18.937], [9.019, 5.998, 20.972], [9.056, 7.749, 22.925], [3.771, 5.993, 20.972], [2.513, 9.5, 22.553], [3.769, 2.5, 20.977], [5.176, 4.242, 21.463], [7.238, 2.686, 18.536], [6.293, 5.991, 21.173], [0.831, 4.268, 17.531], [5.049, 7.806, 19.338], [4.904, 3.58, 14.059], [2.499, 9.848, 19.248], [3.924, 1.764, 9.646], [2.49, 3.893, 13.058], [3.667, 5.772, 9.444], [1.307, 1.226, 11.931], [9.159, 4.441, 9.827], [8.379, 7.76, 15.283], [9.83, 7.977, 10.618], [5.175, 1.388, 15.215], [8.755, 4.988, 15.76], [1.207, 1.292, 16.231], [4.745, 2.895, 16.997], [10.001, 4.251, 19.255]]}, "structure_after_r2SCAN": {"cell_angstrom": [10.5, 10.5, 28.0], "elements": "O O O O Si O Si O O O O O Si O O Si Si Si O Si Si O O O Si O Si O O Si O O O Si O O O O O Si Si O O Si O O O O O Si Si O O O O O O Si Si O Si O O O Si Si O O Si O O Si O Hf Hf O O O O O O O O O O O O Hf O O Hf Hf O O O Hf Hf O O Hf O Hf Hf O Hf Hf Hf Hf O O Hf O Hf O O O O O O O O O O Hf O O O O Hf Hf Hf Hf O O O O Hf O Hf O O Hf O O Ag Ag O Ag O Ag Ag O Sr Ag Sr O O", "tags": "0100111100100001010001101111000100100000111011001000101111110001101011012121122222111221122212221112111211211122221211112111212221121222222121111111111111111", "positions_angstrom": [[7.958, 3.794, 7.371], [6.148, 8.66, 9.814], [5.118, 6.359, 5.071], [9.864, 5.05, 5.82], [3.052, 9.297, 9.333], [0.812, 2.921, 9.613], [3.8, 3.234, 12.554], [8.496, 10.195, 11.931], [9.252, 0.925, 7.522], [0.346, 1.408, 5.389], [1.328, 4.258, 15.117], [6.62, 9.999, 7.385], [1.799, 3.466, 8.333], [5.679, 4.941, 7.16], [5.818, 0.955, 5.212], [9.1, 8.62, 11.917], [1.825, 1.175, 6.067], [5.028, 8.297, 10.978], [1.164, 7.209, 6.278], [4.845, 2.131, 5.762], [5.746, 4.946, 5.527], [6.479, 3.592, 9.458], [6.888, 2.118, 11.638], [1.703, 10.051, 6.072], [0.358, 1.64, 10.61], [4.654, 9.474, 11.973], [6.83, 6.394, 12.246], [7.148, 4.825, 11.82], [5.318, 7.782, 7.4], [0.31, 5.913, 6.852], [3.46, 8.271, 5.726], [4.776, 3.842, 11.37], [8.858, 8.914, 8.551], [5.643, 9.071, 8.334], [3.659, 7.947, 10.068], [2.117, 8.838, 8.151], [7.311, 4.863, 5.062], [4.976, 3.59, 5.011], [1.847, 2.175, 7.355], [2.095, 8.552, 6.552], [9.114, 7.411, 9.19], [1.495, 7.976, 15.046], [7.818, 0.644, 9.638], [9.296, 1.217, 5.893], [7.844, 7.632, 12.175], [3.252, 3.782, 8.895], [4.357, 10.012, 8.652], [9.771, 6.56, 7.877], [8.038, 6.365, 9.695], [6.4, 3.652, 7.844], [5.002, 7.804, 5.8], [8.697, 2.614, 5.317], [10.031, 8.458, 13.238], [8.28, 0.032, 5.343], [10.417, 0.339, 9.697], [9.374, 2.17, 11.164], [3.875, 1.653, 12.366], [9.085, 10.496, 8.817], [8.117, 1.114, 11.156], [0.877, 6.159, 13.255], [6.719, 10.214, 5.748], [3.318, 1.574, 5.489], [5.481, 2.404, 7.273], [1.016, 9.715, 16.996], [1.02, 7.785, 13.495], [8.514, 4.124, 5.874], [2.515, 10.413, 10.284], [6.064, 8.851, 5.123], [6.354, 3.589, 11.082], [5.435, 6.836, 11.545], [1.253, 4.799, 7.584], [1.953, 5.058, 13.83], [6.136, 2.573, 20.779], [9.177, 9.555, 18.193], [7.601, 2.57, 22.172], [9.936, 6.007, 16.796], [1.84, 2.923, 17.854], [0.883, 6.073, 20.783], [0.884, 9.577, 20.779], [0.886, 2.576, 20.789], [8.859, 9.586, 20.582], [3.647, 7.827, 22.538], [4.975, 0.7, 18.956], [9.793, 2.854, 16.632], [2.86, 7.949, 17.401], [6.453, 4.318, 22.601], [3.61, 9.587, 20.583], [3.644, 2.259, 18.326], [3.307, 5.868, 14.169], [3.646, 4.325, 22.549], [5.023, 7.821, 21.073], [7.606, 6.07, 22.171], [2.882, 10.558, 14.406], [1.208, 7.826, 22.591], [8.862, 2.574, 20.59], [5.017, 0.823, 21.071], [5.106, 5.277, 14.785], [1.999, 8.565, 12.513], [5.096, 9.527, 16.455], [10.267, 0.826, 21.074], [4.6, 4.321, 18.915], [3.756, 6.318, 18.335], [5.993, 9.543, 18.245], [6.459, 7.821, 22.597], [8.734, 6.408, 18.502], [2.767, 10.417, 12.344], [7.606, 9.574, 22.168], [6.072, 4.087, 17.422], [10.067, 0.807, 18.928], [1.833, 5.837, 17.851], [2.356, 6.073, 22.168], [6.133, 9.572, 20.783], [2.354, 2.574, 22.177], [8.893, 4.325, 22.545], [7.188, 5.663, 17.767], [1.202, 0.823, 22.6], [6.521, 6.378, 13.862], [9.366, 8.493, 16.487], [4.713, 5.743, 16.662], [7.613, 0.146, 17.72], [8.893, 0.822, 22.546], [10.336, 7.835, 18.897], [6.588, 4.019, 15.462], [0.793, 7.642, 16.958], [6.45, 0.823, 22.597], [3.089, 0.773, 17.002], [3.644, 0.826, 22.545], [1.205, 4.327, 22.603], [10.271, 7.826, 21.07], [9.021, 2.474, 18.452], [3.082, 9.502, 16.135], [10.27, 4.322, 21.077], [7.675, 8.19, 18.625], [8.86, 6.076, 20.586], [8.898, 7.827, 22.539], [3.613, 6.071, 20.585], [2.355, 9.578, 22.167], [3.611, 2.578, 20.591], [5.018, 4.319, 21.076], [7.162, 2.744, 18.253], [6.134, 6.069, 20.786], [0.714, 4.359, 17.116], [4.964, 7.834, 18.965], [4.571, 3.513, 13.945], [2.24, 10.065, 18.9], [3.988, 1.789, 9.653], [2.351, 3.976, 12.63], [3.615, 5.762, 9.577], [1.167, 1.22, 11.93], [9.225, 4.486, 9.9], [8.005, 7.491, 15.176], [9.861, 8.027, 10.595], [5.174, 1.384, 14.985], [8.67, 4.675, 15.316], [1.06, 1.432, 15.742], [4.607, 2.83, 16.742], [9.893, 4.336, 18.88]]}, "run_times": ["melt and quench of 2 cells with the learned potential PET-MAD, 64 runs (157 atoms): 2,708 to 5,599 s each on 4 vCPUs (AMD EPYC, Intel Xeon).", "r²SCAN relaxation, 125 runs (157 atoms): 108 to 845 s each on 16 vCPUs (AMD EPYC, Intel Xeon).", "HSE06 single point, 4 runs (157 atoms): 424 to 968 s each on 16 vCPUs (AMD EPYC, Intel Xeon)."]}